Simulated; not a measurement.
{"formula": "YNiSn2", "space_group": "Pnma", "property": "Mössbauer parameters", "of": {"nucleus": "119Sn"}, "method": {"name": "r²SCAN", "program": "dft", "known_error": "In our tests its isomer shifts missed 27 measured ones by 0.12 mm/s on average, and its splittings were typically a quarter off, and too large for tin(II)."}, "notes": ["The parameters are for atoms at rest. Velocities are for the γ ray of 23.87 keV. The splitting has the sign of eQVzz, for the excited level's tabulated quadrupole moment Q of −132 mb (Stone, IAEA, INDC(NDS)-0833, 2021). A site's number counts its element's sites in the structure's order.", "The isomer shift is against CaSnO₃ or SnO₂, from the density at the nucleus by a straight line that is fitted to the measured shifts of 27 sites. How well it ranks similar crystals hasn't been tested.", "Spin–orbit coupling is left out, which can move the gradients at and beside Sn. In our tests it moved some heavy elements' by next to nothing, and Bi's in Bi₂Se₃ by over half."], "caution": "The crystal's structure or ground state is in some doubt; see the notes after the results.", "structure": {"cell": {"a": 16.035, "b": 4.415, "c": 14.668}, "sites": [["Y", "4c", 0.124, 0.25, 0.231], ["Y", "4c", 0.1511, 0.25, 0.9738], ["Y", "4c", 0.3555, 0.25, 0.1083], ["Ni", "4c", 0.1975, 0.25, 0.7502], ["Ni", "4c", 0.2005, 0.25, 0.4577], ["Ni", "4c", 0.4488, 0.25, 0.6041], ["Sn", "4c", 0.0358, 0.25, 0.7451], ["Sn", "4c", 0.0445, 0.25, 0.4525], ["Sn", "4c", 0.2859, 0.25, 0.6075], ["Sn", "4c", 0.3131, 0.25, 0.3265], ["Sn", "4c", 0.3264, 0.25, 0.8738], ["Sn", "4c", 0.4792, 0.25, 0.4223]], "relaxed_in": "r²SCAN", "starting_structure": "a calculated one from the Materials Project"}, "values": {"sites": {"Sn1": {"isomer_shift_mm_per_s": 2.27, "quadrupole_splitting_mm_per_s": 1.9, "Vzz_1e21_V_per_m2": -22.5, "asymmetry": 0.33, "Vzz_axis": "at 33° to its shortest bond (to Ni)"}, "Sn2": {"isomer_shift_mm_per_s": 2.1, "quadrupole_splitting_mm_per_s": 2.03, "Vzz_1e21_V_per_m2": -24.4, "asymmetry": 0.17, "Vzz_axis": "at 17° to its shortest bond (to Ni)"}, "Sn3": {"isomer_shift_mm_per_s": 1.67, "quadrupole_splitting_mm_per_s": -0.36, "Vzz_1e21_V_per_m2": 4.29, "asymmetry": 0.29, "Vzz_axis": "towards a neighbouring Ni"}, "Sn4": {"isomer_shift_mm_per_s": 1.81, "quadrupole_splitting_mm_per_s": -1.59, "Vzz_1e21_V_per_m2": 19.2, "asymmetry": 0.12, "Vzz_axis": "along a"}, "Sn5": {"isomer_shift_mm_per_s": 1.94, "quadrupole_splitting_mm_per_s": -1.87, "Vzz_1e21_V_per_m2": 20.9, "asymmetry": 0.69, "Vzz_axis": "at 87° to its shortest bond (to Ni)"}, "Sn6": {"isomer_shift_mm_per_s": 1.84, "quadrupole_splitting_mm_per_s": -1.55, "Vzz_1e21_V_per_m2": 18.6, "asymmetry": 0.2, "Vzz_axis": "at 89° to its shortest bond (to Ni)"}}, "mean_isomer_shift_mm_per_s": 1.94}, "ground_state": {"method": "r²SCAN", "program": "dft", "energy_above_hull_meV_per_atom": 0, "magnetic_order": "none"}, "notes_on_the_results": {"notes": ["By Löwdin's projections, Sn1's valence shell holds 1.57 s and 2.69 p electrons, of which the p orbital along the axis of Vzz holds 1.06 electrons, and the two across it 0.81 each on average; Sn2's valence shell holds 1.45 s and 2.78 p electrons, of which the p orbital along the axis of Vzz holds 1.12 electrons, and the two across it 0.83 each on average; Sn5's valence shell holds 1.43 s and 2.88 p electrons, of which the p orbital along the axis of Vzz holds 0.80 electrons, and the two across it 1.04 each on average. These counts move charge from anions to cations, so they compare only between sites with like neighbours, and to about 0.03 electron. In our tests such counts followed large changes of a gradient, but not always those of about 10%. In a few test crystals an s electron was worth about +3.6 mm/s of shift, and a p electron −0.4.", "The remaining notes are on the crystal's structure and ground state.", "Learned potentials relaxed some other structures of this formula and put them higher, and DFT didn't calculate them, so one may still be lower."]}, "run_times": {"this_property": ["r²SCAN single point with electric field gradients, 2 runs (48 atoms): 91 s (56 k-points) and 1.9 min (108 k-points) on 16 vCPUs (AMD EPYC).", "r²SCAN single point (48 atoms, 108 k-points): 3.2 min on 16 vCPUs (AMD EPYC).", "Together these used 1.8 vCPU-hours."]}}